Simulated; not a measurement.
{"formula": "LiCu(SO4)(OH)", "space_group": "P2_1/m", "property": "magnetic ground state among collinear orders", "method": {"name": "r²SCAN+U (U = 3 eV on Cu)", "program": "dft", "known_error": "It can choose the wrong order, or give one to a crystal that really has none, and on three antiferromagnets of divalent Cu in our tests, r²SCAN with a U made the strongest coupling 1.3 to 1.9 times the measured one. Its competing phases and elements may have used any of our builds. Put on one zero, their energies agreed within 0.13 meV per atom in nine of ten, but about one magnetic run in fifty ended in another state."}, "notes": ["The moments are spins alone, and a site's is that within a sphere whose radius is about 0.4 of its atom's shortest bond.", "A label such as O2 counts that element's sites, in the structure's order.", "In our tests on ten oxides and oxychlorides of divalent Cu, the gap in r²SCAN with a U missed measured ones by 0.4 eV on average, and was from 1.0 too narrow to 0.4 too wide."], "caution": "Some of these results are doubtful; see the notes after them.", "values": {"magnetic_order": "ferromagnetic", "kind_of_order_is_decided_in_this_method": false, "net_moment_μB_per_formula_unit": 1.0, "magnetisation_T": 0.12, "site_moments_μB": {"Cu": 0.74, "O2": 0.08, "O3": 0.06}, "list_of_orders": [{"order": "spins opposed in none of the Cu–Cu pairs at 2.86 Å, all at 4.59 Å and all at 7.64 Å", "energy_meV_per_magnetic_atom": -0.1}, {"order": "spins opposed in none of the Cu–Cu pairs at 2.86 Å, all at 4.59 Å and none at 7.64 Å", "energy_meV_per_magnetic_atom": -0.1}, {"order": "spins opposed in none of the Cu–Cu pairs at 2.86 Å, none at 4.59 Å and all at 7.64 Å", "energy_meV_per_magnetic_atom": 0.0}, {"order": "parallel spins", "energy_meV_per_magnetic_atom": 0}, {"order": "spins opposed in all of the Cu–Cu pairs at 2.86 Å, all at 4.59 Å and none at 7.64 Å", "energy_meV_per_magnetic_atom": 3.8}]}, "structure": {"cell": {"a": 4.593, "b": 5.723, "c": 7.642, "beta": 95.89}, "sites": [["Li", "2e", 0.2173, 0.25, 0.3403], ["Cu", "2a", 0, 0, 0], ["H", "2e", 0.6896, 0.25, 0.1633], ["S", "2e", 0.4285, 0.25, 0.7451], ["O", "2e", 0.2269, 0.25, 0.586], ["O", "2e", 0.2532, 0.25, 0.9054], ["O", "2e", 0.8952, 0.25, 0.1463], ["O", "4f", 0.3897, 0.5375, 0.238]], "relaxed_in": "r²SCAN+U (U = 3 eV on Cu)", "starting_structure": "a calculated one from the Alexandria database"}, "ground_state": {"method": "r²SCAN+U", "program": "dft", "energy_above_hull_meV_per_atom": 9}, "notes_on_the_results": {"notes": ["By their coarse meshes of k-points, the list's energies can be several meV off.", "The magnetic order is undecided, since the lowest states are too close to rank with confidence. One of them has opposed spins and no net moment, and the values are for another.", "No state is clearly lower than this one, of those found from 13 collinear starts. The list's distances and energies, per Cu, are from rougher runs with fewer k-points, on the structure relaxed from parallel spins. With the full k-points, and relaxed only where that promised a gain, the best other state lies 0.1 meV per Cu lower. That is so slight that parallel spins are shown by convention. In the rougher runs, an opposed order at +1.4 meV per Cu has a gap in r²SCAN+U that is 0.10 eV wider than parallel spins'. The list leaves out further states, from +1.4 up.", "The electrons with a U may settle in several states, and this is the lowest that a search found in this cell."]}}